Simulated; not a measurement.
{"formula": "Cu2TiTe3", "space_group": "C2/m", "property": "point defect", "of": {"defect": "Nb on Ti's site"}, "method": {"name": "r²SCAN supercell at one k-point, searched from several starting structures in PBEsol, corrected for its size, and set against HSE06's band edges", "program": "VASP 6.6.1, with our DFT code for the band edges and the permittivity, our DFT code for the search for higher spins, and pydefect 0.10.1 for the correction", "known_error": "Twenty donors' levels were 0.15 eV from measured ones on average, but the seven deeper than 0.1 eV were 0.4 off and the worst 1.4; formation energies were 0.5 eV off for Schottky and Frenkel pairs, nearly all in halides, and a like calculation of neutral oxygen vacancies was 0.8 eV off; those tests had no host whose gap r²SCAN closes."}, "notes": ["Charges from +1 to −1 were calculated, in a supercell of 48 atoms whose images lie 10.8 Å apart. There, at one mean-value k-point, away from Γ, VASP relaxed ten defect structures with PBEsol, and then, with r²SCAN, the best at each charge that the defect held. A relaxation stops, often at its first step in the second functional, once it is predicted to gain under 4 meV more in the first or 8 meV in the second, and that gain is counted. One that runs out of steps may have up to 50 meV left. The size correction (after Kumagai and Oba) uses a static permittivity of 14 to 35 by axis, from our DFT code's perturbation theory with r²SCAN. That functional gives this crystal next to no gap, so the permittivity is a rough one, from a coarse k-mesh that avoids the points of high symmetry.", "Only the nearest neighbours are listed, so longer bonds may be left out.", "The remaining notes are on the crystal's structure and ground state.", "r²SCAN puts Cu's and Ag's filled d levels too high, so such a compound's gap is typically 0.6 to 1.1 eV too narrow, and can close."], "caution": "Some of these results are doubtful; see the notes after them.", "structure": {"cell": {"a": 19.987, "b": 4.003, "c": 7.179, "beta": 97.69}, "sites": [["Cu", "4i", 0.0456, 0, 0.1521], ["Cu", "4i", 0.2852, 0, 0.575], ["Ti", "4i", 0.3537, 0, 0.9393], ["Te", "4i", 0.0859, 0, 0.8317], ["Te", "4i", 0.2481, 0, 0.2117], ["Te", "4i", 0.4158, 0, 0.6369]], "relaxed_in": "r²SCAN", "starting_structure": "a measured one from the Crystallography Open Database"}, "values": {"host_band_gap_eV": 0.4, "stable_charges": [1, 0], "further_charges_may_be_stable": true, "transition_levels": [{"charges": "+1/0", "above_valence_band_eV": 0.26, "below_conduction_band_eV": 0.13}], "formation_energy_with_fermi_level_at_valence_band_top_eV": {"+1": 0.46, "0": 0.72, "-1": 1.19}, "formation_energy_with_fermi_level_in_mid_gap_eV": 0.66, "growth_for_these_energies": {"favours_the_defect": "most", "chemical_potentials_from_elements_at_0_K_eV": {"Nb": -1.01, "Ti": -1.55}, "in_equilibrium_with": ["elemental Cu", "solid TiTe₂ from the Materials Project", "solid Cu₃NbTe₄ from the Materials Project"]}, "unpaired_electrons": {"+1": 0, "0": 1}}, "ground_state": {"method": "r²SCAN", "program": "our DFT code", "energy_above_hull_meV_per_atom": 0, "magnetic_order": "none"}, "notes_on_the_results": {"notes": ["Aligned by the mean electrostatic potential, HSE06's valence-band top lies 0.25 eV below r²SCAN's, and its conduction-band bottom 0.11 eV above r²SCAN's, whose gap is 0.04 eV with the supercell's settings. Since its bands meet or nearly do, r²SCAN's edges needn't be the same states as HSE06's, so whatever rests on them is rough. Spin–orbit coupling is left out, and may narrow that gap by up to a few tenths of an eV. Unless it is said below, a deep level stays put while those edges move, so its depth changes by that edge's shift.", "No negative state was found to be stable in the gap (though the crossing (0/−1) lies only 0.07 eV inside the conduction band).", "At a charge of +1, it has 6 Te at 2.67 to 3.09 Å and 3 Cu at 2.83 to 2.92 Å, where Ti had 6 Te at 2.64 to 3.06 Å and 3 Cu at 2.79 to 2.97 Å. At a charge of 0, with one unpaired electron and 68% of the atoms' spin on one Nb, it has 6 Te at 2.69 to 3.06 Å and 3 Cu at 2.83 to 3.02 Å, where Ti had 6 Te at 2.64 to 3.06 Å and 3 Cu at 2.79 to 2.97 Å.", "Where a closed shell's last filled and first empty orbitals lay close in energy and were at least partly localised, our DFT code relaxed it in r²SCAN both without spin and as a triplet. For the charge of −1, where they lay 0.11 eV apart, the triplet was then relaxed in VASP too, and there it lies 0.43 eV lower than the closed shell once the spread carriers have moved with the band edges (0.20 eV lower before), and so takes its place. No state with opposed spins and no net moment was sought.", "Where Nb has a partly filled d or f shell, its levels are less sure, since r²SCAN misplaces such a shell. At a charge of −1 the extra electrons spread widely from each of the search's usual starting structures that settled in PBEsol, whose conduction band lies too low. A DX centre isn't ruled out.", "The remaining notes are on the crystal's structure and ground state.", "Spin–orbit coupling takes the ground state's density of states at the Fermi level from 0.03 to 0.06 per eV per atom."]}, "run_times": {"this_property": ["Our DFT code, r²SCAN single point (12 atoms, 36 k-points): 7 s on 4 vCPUs (Intel Xeon 6975P-C).", "Our DFT code, HSE06 single point with band energies, 4 runs (12 atoms, 64 k-points): from 3.5 min (bands at 11 k-points) to 7.4 min (bands at 9 k-points) on 16 vCPUs, summing to 22 min.", "Our DFT code, HSE06 single point (12 atoms, 64 k-points): 2.6 min on 16 vCPUs (AMD EPYC).", "Our DFT code, r²SCAN single point with band energies (12 atoms, 80 k-points, bands at 4 k-points): 19 s on 4 vCPUs (AMD EPYC).", "Our DFT code, r²SCAN DFPT permittivity and Born charges with their ground state (12 atoms, 36 k-points): 3.2 min on 16 vCPUs (AMD EPYC).", "Our DFT code, r²SCAN DFPT Γ-point phonons with their ground state (12 atoms, 36 k-points): 15 min on 16 vCPUs (AMD EPYC).", "pydefect, finite-size charge corrections, 12 runs: 2 to 3 s each on 4 vCPUs (AMD EPYC), summing to 28 s.", "Our DFT code, r²SCAN relaxation of a supercell's atoms, to compare its spins, 2 runs (48 atoms, 1 k-point): 2.3 min (2 steps) and 8.3 min (spin-polarised, 3 steps) on 4 vCPUs (Intel Xeon).", "Its runs, timed or not, include those on the perfect crystal, and any on an element, but not those behind its hull of competing phases."]}}